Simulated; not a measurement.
{"formula": "Cs2Hg2I4Br2·H2O", "space_group": "Pc", "property": "effective masses", "method": {"name": "r²SCAN+rVV10 without spin–orbit coupling or phonons, as the bare bands' conductivity masses, averaged over each edge's carriers at 300 K", "program": "The DFT code and BoltzTraP2 26.3.1", "known_error": "In our tests against HSE06 with spin–orbit coupling, r²SCAN's mean masses were 8% off for the electrons of 12 semiconductors and 13% off for the holes of nine, which were mostly too light."}, "notes": ["A carrier's mass is the harmonic mean over directions.", "The distance to the next band is the least at one k-point, among the states within 0.1 eV of the edge.", "Spin–orbit coupling on its heavy atoms can change the masses markedly.", "The remaining notes are on the crystal's structure and ground state.", "The gap in r²SCAN+rVV10 is typically 20 to 30% too narrow, by our tests.", "With spin–orbit coupling a gap in r²SCAN+rVV10 is usually too narrow, so it needn't be nearer the real one than the gap without."], "caution": "The crystal's structure or ground state is in some doubt; see the notes after the results.", "structure": {"cell": {"a": 7.374, "b": 13.279, "c": 8.786, "beta": 93.02}, "sites": [["Cs", "2a", 0, 0.1797, 0], ["Cs", "2a", 0.4647, 0.3009, 0.6386], ["Hg", "2a", 0.9228, 0.1375, 0.4939], ["Hg", "2a", 0.9187, 0.4383, 0.3486], ["O", "2a", 0.4304, 0.1882, 0.967], ["H", "2a", 0.4585, 0.1171, 0.9646], ["H", "2a", 0.4863, 0.2106, 0.0635], ["I", "2a", 0.2354, 0.0756, 0.3718], ["I", "2a", 0.2337, 0.4048, 0.2243], ["I", "2a", 0.6782, 0.448, 0.9866], ["I", "2a", 0.6975, 0.0338, 0.6775], ["Br", "2a", 0.7034, 0.2517, 0.2947], ["Br", "2a", 0.9871, 0.3159, 0.6544]], "relaxed_in": "r²SCAN+rVV10", "starting_structure": "a measured one from the Crystallography Open Database"}, "values": {"electron_mass_mₑ": 0.35, "electron_masses_by_direction_mₑ": {"at 18° from [10−1]": 0.2, "along b": 0.43, "at 8° from [101]": 0.75}, "electron_density_of_states_mass_mₑ": 0.39, "effective_density_of_conduction_states_at_300_K_per_cm3": 6.1e+18, "conduction_bottom_at": "Γ", "distance_to_the_next_conduction_band_eV": 0.64, "hole_mass_mₑ": 2.5, "hole_masses_by_direction_mₑ": {"at 22° from [101]": 1.1, "at 12° from [10−1]": 4.6, "along b": 18}, "hole_density_of_states_mass_mₑ": 2.9, "effective_density_of_valence_states_at_300_K_per_cm3": 1.2e+20, "valence_top_at": "Γ", "distance_to_the_next_valence_band_eV": 0.01}, "ground_state": {"method": "r²SCAN+rVV10", "program": "dft", "energy_above_hull_meV_per_atom": 0, "magnetic_order": "none"}, "notes_on_the_results": {"notes": ["The remaining notes are on the crystal's structure and ground state.", "The ground state's band edges weren't searched for again with spin–orbit coupling, so its gap with that may be too wide."]}, "run_times": {"this_property": ["r²SCAN+rVV10 single point with band energies, 7 runs (26 atoms, 12 k-points): from 12 s (bands at 1 k-point) to 3.6 min (bands at 320 k-points) on 16 vCPUs (AMD EPYC), summing to 14 min.", "BoltzTraP2, band interpolation and Boltzmann transport (26 atoms, 11 bands, 598 irreducible k-points): 23 s on 4 vCPUs (AMD EPYC).", "Together these used 3.7 vCPU-hours."]}}